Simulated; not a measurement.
{"subject": "a clean grain boundary", "material": "Cu (fcc)", "boundary": "Σ7 (321)[-111] symmetric tilt boundary", "method": "Plane-wave PAW DFT in our DFT code, at 0 K, without vibrations or spin–orbit coupling. The cell is a periodic bicrystal of 50 atoms, with two equivalent boundaries about 12 Å apart. r²SCAN relaxed its atoms (to 0.01 eV/Å, from a shaken start in place of the program's test for saddles) and its third vector, with the other two held at r²SCAN's bulk lattice. The boundary's energy is the bicrystal's excess over the perfect crystal, on the same k-points in the plane. The work of separation is the energy to part one boundary into two faces in the same repeat, so it has no plastic work and no larger reconstruction. The faces are as the cut leaves them, and may keep part of the boundary. r²SCAN relaxed the faces on a coarser mesh, and their energy is on the bicrystal's. The values in PBEsol and RPBE are single points on r²SCAN's structures, scaled evenly to each method's own bulk volume. The bicrystal's mesh has 134 k-points, a Gaussian smearing of 0.15 eV is extrapolated to none, and the smooth cutoff's middle is 450 eV in r²SCAN, 450 eV in PBEsol and 450 eV in RPBE. The search for lower electronic states was on for these energies.", "search": "Potentials only proposed the structures. 1,609 trials, many with annealing, varied the grains' slide and the boundary's number of atoms, in repeats of up to 4 coincidence cells. Most ran on the learned potential NEP89, and the learned potential PET-MAD ranked the best. The first two searches, which were independent, ended on the same energy. r²SCAN relaxed 6 candidates, and this is the lowest that ended soundly, or the simplest within 0.003 J/m² plus 0.7% of it. The cut is the weakest that the potential found among 37 flat and wavy ones.", "lab_check": "This sort missed its lab check, of clean boundaries in metals. The median of three of our higher-energy boundaries stood for a polycrystal. The energies were measured hot, and ours are at 0 K. Works of separation are unchecked.", "our_tests": "These are of samples from all our crystals. Of 62 boundaries searched again, about three times as long and from other seeds, 4 fell by 3 to 5% in energy and no other by over 1%. In 30, grains 1.7 times as thick changed the energy by 1.3% on average (at most 6.5%), and the excess volume by 0.03 Å (10% of its mean). Relaxing 13 again, with no symmetry and the program's own tolerances and test for saddles, left 12 within 0.5%, while one grain of the other transformed. On six, VASP's r²SCAN was within 3% of our DFT code's in the work of separation, and in the energy within 4%, or 0.003 J/m² for a twin of 0.02.", "geometry": {"relation": "The upper grain is the lower one turned by 180° about the boundary's normal.", "disorientation_deg": 38.2, "lower_grain's_directions": {"x": "[-111]", "y": "[1-45]"}, "r²SCAN_lattice_constants_A": [3.576, 3.576, 3.576], "in_series": ["symmetric tilt about [-111], at 38.2° (the tilt angle, which is 0° on (110))", "symmetric tilt about [11-2], at 135.6° (the tilt angle, which is 0° on (1-10))"]}, "boundary_energy_J_m2": {"r²SCAN": 0.951, "PBEsol": 0.993, "RPBE": 0.774}, "work_of_separation_J_m2": {"r²SCAN": 2.79, "PBEsol": 2.94, "RPBE": 1.94}, "agreement": "The methods agree on the sign of the boundary's energy, and span 23% of r²SCAN's value. The methods agree on the sign of the work of separation, and span 36% of r²SCAN's value.", "r²SCAN_form": {"about": "A bond joins atoms within 3.05 Å. An atom is disturbed if its nearest shells, of twelve or more atoms, lie, as a root mean square, over a tenth of the shortest bond from their places in either grain. A hole's radius is the distance from its middle to the nearest nucleus. Counts are for one boundary.", "excess_volume_A3_per_A2": 0.25, "repeat_in_coincidence_cells": 1, "repeat's_area_A2": 23.9, "the_boundary's_plane_is": "no mirror or glide plane", "disturbed_atoms_per_nm2": 41.8, "net_bonds_missing_per_nm2": 16.7, "bonds_cut_in_separation_per_nm2": 50.2, "shortest_distances_A": {"bicrystal": {"Cu–Cu": 2.31}, "bulk": {"Cu–Cu": 2.53}}, "roomiest_hole's_radius_A": {"bicrystal": 1.97, "bulk": 1.79}}, "r²SCAN_sites": {"about": "The 12 most disturbed of the boundary's unlike sites, and then the bulk's.", "columns": ["element", "height_over_the_boundary_A", "in_each_repeat", "bonds", "shortest_bond_A", "mean_bond_A", "voronoi_volume_A3", "bader_charge_e"], "rows": [["Cu", -0.41, 1, 10, 2.31, 2.47, 11.3, -0.08], ["Cu", 0.66, 1, 11, 2.36, 2.52, 11.8, -0.04], ["Cu", -0.81, 1, 12, 2.46, 2.64, 13.2, 0.07], ["Cu", -0.52, 1, 12, 2.44, 2.59, 12.3, 0.01], ["Cu", 1.05, 1, 11, 2.35, 2.56, 12.2, 0.02], ["Cu", -1.68, 1, 11, 2.36, 2.51, 11.5, -0.02], ["Cu", 1.67, 1, 11, 2.31, 2.5, 11.5, -0.03], ["Cu", 1.84, 1, 12, 2.48, 2.59, 12.4, 0.04], ["Cu", -2.06, 1, 11, 2.4, 2.52, 11.9, 0.01], ["Cu", 2.5, 1, 11, 2.43, 2.51, 11.8, 0.0], ["Cu", -2.6, 1, 12, 2.36, 2.54, 11.4, -0.01], ["Cu", -2.95, 1, 12, 2.44, 2.55, 11.7, 0.02], ["Cu", "bulk", null, 12, 2.53, 2.53, 11.4, 0.0]]}, "r²SCAN_other_forms": [{"repeat_in_coincidence_cells": 4, "boundary_energy_J_m2": 1.012, "excess_volume_A3_per_A2": 0.29}, {"repeat_in_coincidence_cells": 2, "boundary_energy_J_m2": 1.022, "excess_volume_A3_per_A2": 0.3}], "r²SCAN_structure": {"about": "The relaxed bicrystal, in Cartesian Å. One boundary lies at z = 12.20, and the other at about 0.", "cell": [[4.129, 3.862, 0.0], [-2.064, 3.862, 0.0], [0.0, 0.0, 24.392]], "atoms": ["Cu 3.16 2.96 0.66", "Cu 1.23 4.42 1.05", "Cu 1.23 1.70 1.67", "Cu -0.83 3.09 1.84", "Cu 3.30 4.54 2.50", "Cu 1.26 5.94 3.01", "Cu 1.22 3.45 3.42", "Cu -0.83 4.78 3.95", "Cu -0.82 2.33 4.38", "Cu 3.29 3.72 4.89", "Cu 1.24 5.09 5.37", "Cu 1.23 2.60 5.81", "Cu -0.83 3.97 6.32", "Cu 3.29 5.36 6.80", "Cu 1.23 6.76 7.26", "Cu 1.24 4.25 7.75", "Cu 1.23 1.77 8.19", "Cu -0.83 3.14 8.71", "Cu 3.28 4.56 9.25", "Cu 1.25 5.96 9.60", "Cu 1.23 3.36 10.13", "Cu -0.84 4.78 10.52", "Cu -0.73 2.38 11.39", "Cu 3.25 3.67 11.67", "Cu 1.26 5.10 11.79", "Cu -1.10 4.76 12.86", "Cu 0.83 3.30 13.24", "Cu 0.83 6.02 13.86", "Cu 2.89 4.64 14.03", "Cu -1.24 3.18 14.70", "Cu 0.81 1.78 15.20", "Cu 0.84 4.28 15.61", "Cu 2.89 2.95 16.14", "Cu 2.88 5.40 16.58", "Cu -1.23 4.01 17.09", "Cu 0.83 2.64 17.57", "Cu 0.83 5.12 18.01", "Cu 2.89 3.75 18.51", "Cu -1.23 2.36 19.00", "Cu 0.83 0.96 19.46", "Cu 0.83 3.47 19.95", "Cu 0.84 5.96 20.38", "Cu 2.89 4.59 20.91", "Cu -1.21 3.16 21.44", "Cu 0.82 1.77 21.79", "Cu 0.84 4.36 22.33", "Cu 2.90 2.94 22.71", "Cu 2.79 5.34 23.58", "Cu -1.19 4.05 23.87", "Cu 0.80 2.63 23.99"]}, "run_times": ["search for the boundary's low forms, on the learned potential NEP89 (in LAMMPS) and the learned potential PET-MAD, 2 runs: 476 to 527 s each on 16 vCPUs (AMD EPYC).", "r²SCAN relaxation of the bulk, in our DFT code (1 atoms): 13 s on 16 vCPUs (AMD EPYC).", "r²SCAN relaxation of one form of the boundary, with single points of it and of the perfect crystal, in our DFT code, 5 runs (48 to 98 atoms): 121 to 385 s each on 16 vCPUs (AMD EPYC).", "r²SCAN relaxation of one form of the boundary, with single points of it and of the perfect crystal, in our DFT code (202 atoms): 382 s on 32 vCPUs (AMD EPYC).", "search for the boundary's lowest vacancy and self-interstitial, on the search's potentials (200 atoms): 127 s on 16 vCPUs (AMD EPYC).", "r²SCAN relaxation of the boundary's supercell, in our DFT code, 3 runs (200 to 202 atoms): 114 to 140 s each on 16 vCPUs (AMD EPYC).", "search for the weakest cut, on the learned potential PET-MAD (50 atoms): 57 s on 16 vCPUs (AMD EPYC).", "r²SCAN relaxation and single point of the cleaved cell, in our DFT code (50 atoms): 326 s on 16 vCPUs (AMD EPYC).", "r²SCAN single points of the bicrystal and the perfect crystal, in our DFT code, 2 runs (50 to 98 atoms): 312 to 758 s each on 16 vCPUs (AMD EPYC).", "PBEsol relaxation of the bulk, in our DFT code (1 atoms): 12 s on 16 vCPUs (AMD EPYC).", "PBEsol single points of the bicrystal and the perfect crystal, in our DFT code (50 atoms): 182 s on 16 vCPUs (AMD EPYC).", "PBEsol single point of the cleaved cell, in our DFT code (50 atoms): 181 s on 16 vCPUs (AMD EPYC).", "RPBE relaxation of the bulk, in our DFT code (1 atoms): 13 s on 16 vCPUs (AMD EPYC).", "RPBE single points of the bicrystal and the perfect crystal, in our DFT code (50 atoms): 214 s on 16 vCPUs (AMD EPYC).", "RPBE single point of the cleaved cell, in our DFT code (50 atoms): 172 s on 16 vCPUs (AMD EPYC).", "r²SCAN single points of the bicrystal and the perfect crystal, in our DFT code (202 atoms): 891 s on 32 vCPUs (AMD EPYC)."]}